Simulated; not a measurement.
{"formula": "Dy2Fe2Si2C", "space_group": "C2/m", "property": "Bader charges", "method": {"name": "r²SCAN, with Bader's analysis of the density", "program": "our DFT code", "known_error": "In our tests on ten compounds of lanthanides with 4f in the core, our DFT code's charge on the lanthanide was 0.03 to 0.08 e higher than VASP's, and no other element's differed by more."}, "notes": ["A Bader charge is not an oxidation state: in a salt it's usually smaller, and in an alloy it also counts how the atoms share the space.", "Our own script averages the atoms' charges, and gives any maximum of the density on a bond between two like atoms of a non-metal or metalloid to those atoms.", "Electrons between the atoms, as in an electride, count as an atom's unless the density has a maximum there.", "The remaining notes are on the crystal's structure and ground state.", "Dy is calculated as trivalent, with its 4f electrons held in the core, so their moment and levels are left out. Its PAW file is pslibrary's, regenerated with an added f projector that was set by agreement with VASP.", "r²SCAN can give a metal moments that are too large, or that the real one lacks, and can choose the wrong order."], "caution": "The crystal's structure or ground state is in some doubt; see the notes after the results.", "structure": {"cell": {"a": 10.674, "b": 3.93, "c": 6.788, "beta": 130.13}, "sites": [["Dy", "4i", 0.4415, 0, 0.7076], ["Fe", "4i", 0.2011, 0, 0.098], ["Si", "4i", 0.1589, 0, 0.7132], ["C", "2a", 0, 0, 0]], "relaxed_in": "r²SCAN", "starting_structure": "a calculated one from the Materials Project"}, "values": {"mean_charges_e": {"Dy": 1.62, "Fe": -0.14, "Si": -0.75, "C": -1.47}, "mean_basin_volumes_Å3": {"Dy": 15.7, "Fe": 13.3, "Si": 19.0, "C": 12.8}}, "ground_state": {"method": "r²SCAN", "program": "our DFT code", "energy_above_hull_meV_per_atom": 0, "magnetic_order_without_4f_moments": "antiferromagnetic"}, "notes_on_the_results": {"notes": ["The remaining notes are on the crystal's structure and ground state.", "In its magnetic order, a distortion shifts atoms by up to 0.02 Å, which is averaged out in the structure that is given."]}, "run_times": {"this_property": ["Our DFT code, r²SCAN single point with Bader charges (14 atoms, 486 k-points, spin-polarised): 2.2 min on 16 vCPUs (AMD EPYC)."]}}